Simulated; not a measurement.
{"series": "The ions of Ir(CO)4X, in the gas", "what_changes": "the ligand X", "about": "These values are gathered from the members' own records, and the series may have further members that aren't given here. A pair of members is compared in the methods that have both. The methods disagree on it if two put it in opposite orders, each by more than any stated margin, and it's otherwise too close to tell if one is within that margin. Signs are counted likewise. A percentage is null where the mean size is within the margin. Agreement between methods doesn't show that they're right.", "quantities": [{"quantity": "the vertical ionisation energy, in eV", "methods_and_checks": ["Single points in PySCF, in a triple-zeta basis with diffuse functions (quadruple zeta for CCSD(T)), on ωB97X-D3(BJ) structures, with a shared spin–orbit shift and, unless the value is vertical, zero-point energy. A member may never have been made. The check that follows covers only the members that are marked as within it. On 24 measured vertical ionisation energies of transition metals' compounds (d⁰ and d¹⁰ halides and oxides, metallocenes and two carbonyls), ωB97M-V is off by a mean of 0.22 eV (2.3%), which passes the limit of 5% that was set beforehand, as do its trends."], "members": [{"member": "IrH(CO)4 (X = H)", "ωB97M-V": 8.99, "PBE0-D3(BJ)": 9.12, "r²SCAN-D4": 9.15, "B2GP-PLYP-D3(BJ)": 9.22}, {"member": "IrMe(CO)4 (X = Me)", "ωB97M-V": 8.8, "PBE0-D3(BJ)": 8.9, "r²SCAN-D4": 8.91, "B2GP-PLYP-D3(BJ)": 9.02}, {"member": "Ir(SiH3)(CO)4 (X = SiH3, silyl)", "ωB97M-V": 9.02, "PBE0-D3(BJ)": 9.1, "r²SCAN-D4": 9.1, "B2GP-PLYP-D3(BJ)": 9.24}], "agreement": {"margin": 0.05, "all methods": {"on_each_member's_sign": {"agree": 3, "disagree": 0}, "on_each_pair's_order": {"agree": 2, "disagree": 0, "too_close_to_tell": 1}}, "PBE0-D3(BJ) against ωB97M-V": {"on_each_member's_sign": {"agree": 3, "disagree": 0}, "on_each_pair's_order": {"agree": 2, "disagree": 0, "too_close_to_tell": 1}, "mean_difference": 0.103, "mean_absolute_difference_as_percent_of_the_mean_size": 1.2, "mean_absolute_difference_in_changes_between_members_as_percent_of_their_mean_size": 22.7}, "r²SCAN-D4 against ωB97M-V": {"on_each_member's_sign": {"agree": 3, "disagree": 0}, "on_each_pair's_order": {"agree": 2, "disagree": 0, "too_close_to_tell": 1}, "mean_difference": 0.117, "mean_absolute_difference_as_percent_of_the_mean_size": 1.3, "mean_absolute_difference_in_changes_between_members_as_percent_of_their_mean_size": 36.4}, "B2GP-PLYP-D3(BJ) against ωB97M-V": {"on_each_member's_sign": {"agree": 3, "disagree": 0}, "on_each_pair's_order": {"agree": 2, "disagree": 0, "too_close_to_tell": 1}, "mean_difference": 0.223, "mean_absolute_difference_as_percent_of_the_mean_size": 2.5, "mean_absolute_difference_in_changes_between_members_as_percent_of_their_mean_size": 4.5}}}, {"quantity": "the adiabatic ionisation energy, in eV", "methods_and_checks": ["Single points in PySCF, in a triple-zeta basis with diffuse functions (quadruple zeta for CCSD(T)), on ωB97X-D3(BJ) structures, with a shared spin–orbit shift and, unless the value is vertical, zero-point energy. A member may never have been made. Each ion has the lowest form that any start reached. Other isomers weren't searched for, and may lie lower. The check that follows covers only the members that are marked as within it. On 23 measured adiabatic ionisation energies of transition metals' compounds (small oxides, carbonyls, Cp compounds and three monofluorides), ωB97M-V is off by a mean of 0.22 eV (2.9%), which passes the limit of 5% that was set beforehand, as do its trends."], "members": [{"member": "IrH(CO)4 (X = H)", "ωB97M-V": 8.08, "PBE0-D3(BJ)": 8.28, "r²SCAN-D4": 8.38, "B2GP-PLYP-D3(BJ)": 8.36}, {"member": "IrMe(CO)4 (X = Me)", "ωB97M-V": 7.83, "PBE0-D3(BJ)": 8.0, "r²SCAN-D4": 8.1, "B2GP-PLYP-D3(BJ)": 8.11}, {"member": "Ir(SiH3)(CO)4 (X = SiH3, silyl)", "ωB97M-V": 7.79, "PBE0-D3(BJ)": 7.84, "r²SCAN-D4": 7.93, "B2GP-PLYP-D3(BJ)": 7.98}], "agreement": {"margin": 0.05, "all methods": {"on_each_member's_sign": {"agree": 3, "disagree": 0}, "on_each_pair's_order": {"agree": 2, "disagree": 0, "too_close_to_tell": 1}}, "PBE0-D3(BJ) against ωB97M-V": {"on_each_member's_sign": {"agree": 3, "disagree": 0}, "on_each_pair's_order": {"agree": 2, "disagree": 0, "too_close_to_tell": 1}, "mean_difference": 0.14, "mean_absolute_difference_as_percent_of_the_mean_size": 1.8, "mean_absolute_difference_in_changes_between_members_as_percent_of_their_mean_size": 51.7}, "r²SCAN-D4 against ωB97M-V": {"on_each_member's_sign": {"agree": 3, "disagree": 0}, "on_each_pair's_order": {"agree": 2, "disagree": 0, "too_close_to_tell": 1}, "mean_difference": 0.237, "mean_absolute_difference_as_percent_of_the_mean_size": 3.0, "mean_absolute_difference_in_changes_between_members_as_percent_of_their_mean_size": 55.2}, "B2GP-PLYP-D3(BJ) against ωB97M-V": {"on_each_member's_sign": {"agree": 3, "disagree": 0}, "on_each_pair's_order": {"agree": 2, "disagree": 0, "too_close_to_tell": 1}, "mean_difference": 0.25, "mean_absolute_difference_as_percent_of_the_mean_size": 3.2, "mean_absolute_difference_in_changes_between_members_as_percent_of_their_mean_size": 31.0}}}, {"quantity": "the adiabatic electron affinity, in eV", "methods_and_checks": ["Single points in PySCF, in a triple-zeta basis with diffuse functions (quadruple zeta for CCSD(T)), on ωB97X-D3(BJ) structures, with a shared spin–orbit shift and, unless the value is vertical, zero-point energy. A member may never have been made. Each ion has the lowest form that any start reached. Other isomers weren't searched for, and may lie lower. The check that follows covers only the members that are marked as within it. On 36 measured adiabatic electron affinities of transition metals' compounds (mostly oxides and carbonyls, with only two halides), ωB97M-V is off by a mean of 0.20 eV (9.8%), which passes the limit of 12% that was set beforehand, as do its trends."], "members": [{"member": "IrH(CO)4 (X = H)", "ωB97M-V": 0.46, "PBE0-D3(BJ)": 0.7, "r²SCAN-D4": 0.87, "B2GP-PLYP-D3(BJ)": 0.54}, {"member": "IrMe(CO)4 (X = Me)", "ωB97M-V": 0.43, "PBE0-D3(BJ)": 0.65, "r²SCAN-D4": 0.8, "B2GP-PLYP-D3(BJ)": 0.48}, {"member": "Ir(SiH3)(CO)4 (X = SiH3, silyl)", "ωB97M-V": 0.86, "PBE0-D3(BJ)": 1.06, "r²SCAN-D4": 1.22, "B2GP-PLYP-D3(BJ)": 0.87}], "agreement": {"margin": 0.05, "all methods": {"on_each_member's_sign": {"agree": 3, "disagree": 0}, "on_each_pair's_order": {"agree": 2, "disagree": 0, "too_close_to_tell": 1}}, "PBE0-D3(BJ) against ωB97M-V": {"on_each_member's_sign": {"agree": 3, "disagree": 0}, "on_each_pair's_order": {"agree": 2, "disagree": 0, "too_close_to_tell": 1}, "mean_difference": 0.22, "mean_absolute_difference_as_percent_of_the_mean_size": 37.7, "mean_absolute_difference_in_changes_between_members_as_percent_of_their_mean_size": 9.3}, "r²SCAN-D4 against ωB97M-V": {"on_each_member's_sign": {"agree": 3, "disagree": 0}, "on_each_pair's_order": {"agree": 2, "disagree": 0, "too_close_to_tell": 1}, "mean_difference": 0.38, "mean_absolute_difference_as_percent_of_the_mean_size": 65.1, "mean_absolute_difference_in_changes_between_members_as_percent_of_their_mean_size": 11.6}, "B2GP-PLYP-D3(BJ) against ωB97M-V": {"on_each_member's_sign": {"agree": 3, "disagree": 0}, "on_each_pair's_order": {"agree": 2, "disagree": 0, "too_close_to_tell": 1}, "mean_difference": 0.0467, "mean_absolute_difference_as_percent_of_the_mean_size": 8.0, "mean_absolute_difference_in_changes_between_members_as_percent_of_their_mean_size": 16.3}}}, {"quantity": "the peak of the total cross section for ionisation by electrons, in Å²", "methods_and_checks": ["The binary-encounter-Bethe (BEB) model, on PySCF's Hartree–Fock orbitals with its threshold moved to DFT's ionisation energy, or on G₀W₀'s levels from ωB97X-D3(BJ). Both have core potentials beyond Ne. On 1 measured peak cross section of a transition metal's compound, BEB on Hartree–Fock's levels is off by 0.30 Å² (2.0%), but that is too few to judge."], "members": [{"member": "IrH(CO)4 (X = H)", "BEB on Hartree–Fock's levels": 15.6, "BEB on G₀W₀'s levels": 18.2}, {"member": "IrMe(CO)4 (X = Me)", "BEB on Hartree–Fock's levels": 18.3, "BEB on G₀W₀'s levels": 21.3}, {"member": "Ir(SiH3)(CO)4 (X = SiH3, silyl)", "BEB on Hartree–Fock's levels": 19.0, "BEB on G₀W₀'s levels": 22.0}], "agreement": {"BEB on G₀W₀'s levels against BEB on Hartree–Fock's levels": {"on_each_member's_sign": {"agree": 3, "disagree": 0}, "on_each_pair's_order": {"agree": 3, "disagree": 0}, "mean_difference": 2.87, "mean_absolute_difference_as_percent_of_the_mean_size": 16.3, "mean_absolute_difference_in_changes_between_members_as_percent_of_their_mean_size": 11.8}}}, {"quantity": "the mean static electronic polarisability, in Å³", "methods_and_checks": ["ωB97M-V without its VV10 term, in PySCF, with all electrons in x2c-TZVPPall and diffuse functions. The polarisability is the electronic part alone, from the dipole in small static fields. The check that follows covers only the members that are marked as within it. On 16 measured polarisabilities (of hydrides, halides, three metallocenes and OsO4), ωB97M-V is off by a mean of 0.31 Å³ (3.6%), which passes the limit of 6% that was set beforehand, as do its trends."], "members": [{"member": "IrH(CO)4 (X = H)", "ωB97M-V": 14.6}, {"member": "IrMe(CO)4 (X = Me)", "ωB97M-V": 16.6}, {"member": "Ir(SiH3)(CO)4 (X = SiH3, silyl)", "ωB97M-V": 18.6}]}]}